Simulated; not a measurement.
{"formula": "NaCeTiO4", "space_group": "P4/nmm", "property": "orbital make-up of the electronic states", "method": {"name": "r²SCAN+U (U = 1 eV on Ce and 1.4 eV on Ti), with Löwdin's projections of the states", "program": "dft", "known_error": "We haven't tested it with a U on an f shell, and without a U another choice of orbitals often changes a share by 10 to 60% of itself, and typically moves a centre by 0.1 eV, or by 0.3 for an early metal's d and 0.7 for a metal's p."}, "notes": ["The DFT code projects the states on free atoms' orbitals, made orthogonal by Löwdin's method, and our own script averages over energy, so counts and shares are approximate.", "A shell's centre is the mean energy of the middle 80% of its filled states, over all its element's atoms, and its marks are the means around their 10% and 90% points. Its count includes its share of the bonds, so a formally empty shell has one too.", "What a shell has below the lowest energy that is counted, as in the 2s bands of N, O and F, is left out, so its count can be short.", "Energies are from the valence-band top, and states are counted down to −12 eV. A shell may have gaps between its marks, so its centre is a mean and needn't be a level. Weight in a distant band can pull a mark far out, and the centre too.", "The U lowers the filled states of the shell that it acts on and raises the empty ones, so these figures depend on its size.", "The shares of the highest filled and the lowest empty state are means over any states that are degenerate with them. Those within 0.3 eV can differ, since a flatter band nearby can outweigh that state.", "Most metals' empty p shells aren't projected on, so their neighbours' counts and shares take in part of that weight.", "The d shell of Ce is wide enough to take in part of the neighbours' states, so its weight in the filled states can be too high.", "These states are calculated without spin–orbit coupling, which would split Ce 4f.", "The remaining notes are on the crystal's structure and ground state.", "In our tests on UO₂, CeO₂ and CeF₃, the gap in r²SCAN+U was about 1 to 3 eV too narrow (against the measured gaps in Chen and Kaltsoyannis, J. Phys. Chem. C 126, 11426, 2022; Lukens et al., Chemical Science, 2023; and Itoh et al., Journal of Luminescence, 2009).", "r²SCAN+U can choose the wrong magnetic order, or give one to a crystal that really has none."], "caution": "The crystal's structure or ground state is in some doubt; see the notes after the results.", "structure": {"origin_choice": 2, "cell": {"a": 3.74, "c": 13.113}, "sites": [["Na", "2c", 0.25, 0.25, 0.0819], ["Ce", "2c", 0.25, 0.25, 0.3913], ["Ti", "2c", 0.25, 0.25, 0.7747], ["O", "2c", 0.25, 0.25, 0.5697], ["O", "2c", 0.25, 0.25, 0.9079], ["O", "4f", 0.75, 0.25, 0.2625]], "relaxed_in": "r²SCAN+U (U = 1 eV on Ce and 1.4 eV on Ti)", "starting_structure": "a calculated one, made by putting other elements into a structure from the Materials Project or the Crystallography Open Database and relaxing it with the learned potential PET-OMat"}, "values": {"filled_shells": {"Ce 5d": {"electrons_per_atom": 1.2, "centre_eV": -4.94, "lower_mark_eV": -6.6, "upper_mark_eV": -3.6}, "Ce 4f": {"electrons_per_atom": 1.2, "centre_eV": -0.59, "lower_mark_eV": -3.9, "upper_mark_eV": -0.1}, "Ti 3d": {"electrons_per_atom": 2.0, "centre_eV": -5.86, "lower_mark_eV": -6.9, "upper_mark_eV": -4.3}, "O 2p": {"electrons_per_atom": 4.9, "centre_eV": -4.76, "lower_mark_eV": -6.6, "upper_mark_eV": -3.4}}, "shares_within_0.3_eV_of_the_valence_band_top_percent": {"Ce 4f": 97, "O 2p": 2, "Ce 5d": 1}, "shares_within_0.3_eV_of_the_conduction_band_bottom_percent": {"Ti 3d": 93, "Ce 4f": 3, "O 2p": 3, "Ce 5d": 2}, "shares_of_the_highest_filled_state_percent": {"Ce 4f": 93, "O 2p": 6}, "shares_of_the_lowest_empty_state_percent": {"Ti 3d": 95, "Ce 4f": 3, "Ce 5d": 2}, "other_spins_edge_below_the_valence_band_top_eV": 2.91, "other_spins_edge_above_the_conduction_band_bottom_eV": 0.02, "top_and_bottom_have_opposite_spins": false}, "ground_state": {"method": "r²SCAN+U", "program": "dft", "energy_above_hull_meV_per_atom": 15, "magnetic_order": "ferromagnetic", "kind_of_order_is_decided_in_this_method": false}, "notes_on_the_results": {"notes": ["The remaining notes are on the crystal's structure and ground state.", "The magnetic order is undecided, since the lowest states are too close to rank with confidence.", "The gap depends on the order: in r²SCAN+U and on the same k-points, another state, with opposed spins and no net moment, has a gap that is 0.06 eV wider.", "An order of the f orbitals strains the crystal by up to 0.3%, which is averaged out in the structure that is given.", "The electrons with a U may settle in several states, and this is the lowest that a search found in this cell."]}, "run_times": {"this_property": ["r²SCAN+U single point with density of states (14 atoms, 192 k-points, 1,125-point k-mesh for the density of states, spin-polarised): 67 s on 16 vCPUs (Intel Xeon)."]}}